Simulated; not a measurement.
{"material": "amorphous Ti₆₉Al₂₅B₆", "family": "amorphous metals", "design": {"base": "Ti", "second": "B", "second_percent": 6, "third": "Al", "third_percent": 25, "fourth": null, "fourth_percent": 0}, "nominal_atomic_percent": {"Al": 25.0, "B": 6.0, "Ti": 69.0}, "method": "One cell of this glass, which learned potentials quenched from the melt and DFT then relaxed. One cell's values scatter about the glass's. So fast a quench leaves more disorder than a real glass has, and the composition may really crystallise or unmix. VASP then calculated the cells in r²SCAN at one k-point, without spin. A cell counts as relaxed if no force is over 0.15 eV/Å. A learned potential proposes how the ions follow a strain, and directions in which it slides are pinned. That can leave one cell's modulus a fifth too high. The moduli are Voigt's averages, an upper bound. Neighbours are counted within the mean of their solid-angle shells (but within 0.4 Å of the sum of their covalent radii for a pair of B or P with B, Si, P or Ge), and their means are over the atoms. The mean bond length is over all those pairs. The check against measurements used each kind of bond's median instead, and not this mean. The formation energy is from the elements' crystals and molecules, whose runs had their own cutoff and k-meshes, with no correction.", "check_against_measurements": {"summary": "Against measurements on amorphous metals, this method's mean error, and its root-mean-square error in a change, were: density 3% high and 9% (31 cases); Young's modulus 9% low and 17% (58 cases, and 2 with no value). Over amorphous materials of all sorts, they were 1% high and 2% for 50 bond lengths, and 1% high and 13% for 53 coordination numbers. No formation energy or thermal conductivity was compared. Magnetisations were compared almost only for alloys rich in Fe, Co and Ni. The spins start parallel, so a dilute alloy can keep a moment here and really be no ferromagnet, as Co₄₅Y₅₅ did, with 0.12 T.", "properties": {"density": {"bar": "missed, with an error in a change of 9%, against a bar of 5.5% and 80% for predicting no change", "least_change_taken_as_resolved": "10%"}, "Young's modulus": {"bar": "missed, with an error in a change of 17% (20% among films), against a bar of 11% and 81% for predicting no change", "least_change_taken_as_resolved": "22%"}}}, "atoms_in_the_cell": {"Al": 24, "B": 6, "Ti": 67}, "density_g_per_cm3": 4.132, "mean_coordination": 11.876, "mean_bond_length_angstrom": 2.866, "formation_energy_ev_per_atom": -0.144, "failures": ["It gave no elastic constants. The learned potential, which proposes the ions' moves, kept sliding into other minima."], "structure_from_the_learned_potential": {"cubic_cell_side_angstrom": 11.662, "positions_angstrom": {"Al": [[10.792, 5.416, 7.169], [2.635, 6.952, 4.179], [0.757, 0.928, 0.187], [5.448, 9.85, 1.016], [1.064, 7.881, 9.376], [7.78, 7.605, 9.423], [9.101, 0.469, 0.105], [2.734, 9.158, 7.757], [4.004, 2.112, 7.586], [5.3, 8.465, 8.636], [1.177, 5.179, 9.418], [9.535, 8.151, 4.433], [6.318, 3.481, 8.056], [10.006, 7.927, 0.503], [11.354, 1.507, 6.952], [7.25, 5.572, 2.913], [2.33, 1.905, 2.256], [3.534, 11.583, 4.138], [6.643, 3.568, 5.396], [6.612, 0.848, 7.164], [5.679, 3.245, 2.905], [11.107, 10.408, 0.216], [0.281, 10.736, 7.649], [0.252, 8.517, 3.139]], "B": [[1.859, 10.269, 0.508], [6.665, 8.584, 6.872], [9.516, 4.793, 10.502], [4.228, 8.417, 4.255], [8.806, 11.162, 9.804], [4.588, 0.697, 6.051]], "Ti": [[3.446, 6.623, 8.927], [8.454, 5.104, 8.524], [7.348, 3.761, 10.583], [10.034, 6.15, 2.573], [10.997, 10.568, 5.009], [8.203, 1.614, 9.385], [4.91, 5.446, 4.428], [11.302, 5.484, 0.064], [5.838, 7.685, 11.309], [1.917, 4.342, 4.567], [2.115, 9.441, 5.06], [1.008, 8.207, 0.37], [1.577, 3.428, 7.136], [1.133, 11.002, 2.61], [3.388, 0.188, 11.526], [4.177, 2.83, 0.427], [5.643, 5.044, 0.761], [9.263, 11.5, 7.415], [6.74, 7.713, 4.788], [3.883, 2.554, 4.857], [10.72, 3.473, 9.138], [8.86, 7.887, 7.018], [10.349, 6.695, 9.53], [10.65, 1.14, 2.319], [2.454, 0.186, 6.639], [8.186, 5.99, 0.143], [1.76, 6.313, 6.844], [4.065, 4.743, 6.839], [6.242, 0.915, 4.438], [5.755, 5.669, 9.592], [3.589, 3.94, 9.613], [7.901, 10.215, 5.361], [7.643, 11.643, 2.275], [1.441, 3.477, 11.572], [3.02, 9.221, 2.223], [3.422, 9.013, 10.824], [5.031, 10.163, 6.23], [8.81, 5.528, 5.185], [3.048, 6.06, 11.591], [11.602, 6.325, 4.783], [7.601, 8.123, 2.065], [1.003, 1.506, 4.573], [11.567, 8.285, 6.812], [6.608, 6.1, 6.896], [5.388, 1.83, 9.959], [9.268, 1.055, 4.753], [7.231, 10.236, 8.555], [9.656, 10.058, 2.498], [4.333, 7.461, 6.279], [10.932, 3.599, 5.127], [8.778, 3.313, 3.126], [5.047, 0.732, 1.991], [4.832, 7.25, 2.278], [10.189, 9.424, 9.287], [7.174, 2.3, 0.927], [0.015, 3.766, 2.472], [8.875, 2.873, 6.865], [10.865, 0.679, 9.632], [3.289, 4.495, 2.25], [8.115, 9.572, 11.423], [5.741, 9.939, 3.583], [1.22, 6.16, 2.126], [1.957, 1.534, 9.31], [4.269, 11.257, 8.813], [1.488, 10.572, 9.978], [6.466, 11.648, 11.072], [9.983, 3.051, 0.232]]}}, "structure_relaxed_by_dft": {"cubic_cell_side_angstrom": 11.635, "positions_angstrom": {"Al": [[10.602, 5.5, 7.071], [2.857, 6.602, 4.374], [1.058, 0.986, 0.253], [5.586, 9.817, 0.996], [1.148, 7.887, 9.492], [7.651, 7.597, 9.187], [9.035, 0.458, 0.167], [2.735, 9.135, 7.748], [3.841, 2.207, 7.452], [5.264, 8.771, 8.724], [1.2, 5.212, 9.499], [9.624, 8.095, 4.444], [6.292, 3.449, 7.985], [10.038, 8.119, 0.573], [11.307, 1.579, 7.099], [7.429, 5.322, 2.433], [2.119, 2.066, 2.451], [3.519, 11.41, 4.298], [6.656, 3.413, 5.291], [6.453, 0.821, 7.386], [5.708, 3.034, 2.755], [11.185, 10.569, 0.408], [0.128, 10.805, 7.769], [0.238, 8.541, 3.129]], "B": [[2.005, 10.421, 0.573], [6.717, 8.388, 6.981], [9.502, 4.855, 10.532], [4.262, 8.245, 4.254], [8.82, 11.161, 9.753], [4.509, 0.638, 6.158]], "Ti": [[3.55, 6.67, 8.941], [8.421, 5.028, 8.583], [7.345, 3.851, 10.877], [10.062, 6.29, 2.521], [11.037, 10.423, 5.078], [8.136, 1.692, 9.442], [5.359, 5.508, 4.253], [11.292, 5.622, 0.07], [5.703, 7.611, 11.186], [1.761, 4.143, 4.477], [2.185, 9.175, 5.03], [1.044, 8.352, 0.44], [1.491, 3.55, 7.054], [1.189, 11.018, 2.714], [3.588, 0.272, 11.292], [3.859, 2.78, 0.468], [5.422, 5.032, 0.64], [9.194, 11.57, 7.337], [6.939, 7.69, 4.798], [3.842, 2.431, 4.719], [10.72, 3.584, 9.079], [8.995, 7.979, 6.978], [10.309, 6.742, 9.419], [10.845, 1.175, 2.272], [2.342, 0.049, 6.652], [8.183, 6.317, 11.551], [1.687, 6.403, 7.062], [3.96, 4.836, 6.566], [6.227, 0.768, 4.578], [5.77, 5.609, 9.376], [3.543, 3.971, 9.434], [7.962, 10.156, 5.271], [7.503, 11.585, 2.298], [1.326, 3.647, 0.175], [3.089, 9.208, 2.224], [3.461, 9.131, 10.892], [5.027, 10.092, 6.248], [8.752, 5.389, 4.907], [2.976, 6.164, 11.632], [0.042, 6.335, 4.797], [7.646, 8.006, 2.102], [0.978, 1.497, 4.734], [0.06, 8.336, 6.928], [6.711, 5.923, 6.738], [5.331, 1.996, 9.971], [9.369, 0.952, 4.687], [7.508, 10.091, 8.287], [9.614, 10.133, 2.641], [4.566, 7.443, 6.329], [10.83, 3.589, 5.161], [8.594, 2.841, 2.882], [4.734, 0.504, 2.082], [4.757, 7.18, 2.192], [10.305, 9.448, 9.592], [6.684, 1.725, 0.614], [11.367, 3.889, 2.544], [8.791, 2.777, 6.869], [10.793, 0.798, 9.762], [3.392, 4.566, 2.383], [8.032, 9.547, 11.333], [5.712, 9.803, 3.592], [1.274, 6.225, 2.166], [1.819, 1.698, 9.323], [4.02, 11.415, 8.693], [1.489, 10.651, 9.974], [6.209, 11.145, 10.37], [10.037, 3.045, 0.159]]}}, "run_times": ["melt and quench on the learned potential PET-MAD-S 1.6, 6 runs (97 to 103 atoms): 4,488 to 9,000 s each on 4 vCPUs (AMD EPYC).", "r²SCAN relaxation in VASP, 6 runs (97 to 103 atoms): 1,100 to 2,655 s each on 16 vCPUs (AMD EPYC, Intel Xeon).", "r²SCAN elastic constants in VASP, with no result, 2 runs: 366 to 1,461 s each on 16 vCPUs (AMD EPYC, Intel Xeon).", "r²SCAN elastic constants in VASP, 4 runs (97 to 103 atoms): 1,142 to 3,169 s each on 16 vCPUs (AMD EPYC, Intel Xeon)."]}